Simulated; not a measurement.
{"formula": "Sc5Au4Sn", "space_group": "P4/mmm", "property": "Bader charges", "method": {"name": "r²SCAN, with Bader's analysis of the density", "program": "our DFT code", "known_error": "In our tests on over 100 crystals, our DFT code's and VASP's mean charges of an element differed by 0.01 e in the median, and by about 0.3 e at most, in perchlorates, where our DFT code's match a calculation with all the electrons."}, "notes": ["Sites are numbered by element in the order of the structure's list, and are given only where an element's atoms differ by 0.05 e or more.", "A Bader charge is not an oxidation state: in a salt it's usually smaller, and in an alloy it also counts how the atoms share the space.", "Our own script averages the atoms' charges, and gives any maximum of the density on a bond between two like atoms of a non-metal or metalloid to those atoms.", "Electrons between the atoms, as in an electride, count as an atom's unless the density has a maximum there.", "The values leave out spin–orbit coupling."], "caution": "The crystal's structure or ground state is in some doubt; see the notes after the results.", "values": {"mean_charges_e": {"Sc": 1.59, "Au": -1.67, "Sn": -1.29}, "charges_of_unlike_sites_e": {"Sc1": 1.66, "Sc2": 1.66, "Sc3": 1.5}, "mean_basin_volumes_Å3": {"Sc": 11.5, "Au": 27.9, "Sn": 32.0}}, "structure": {"cell": {"a": 3.376, "c": 17.609}, "sites": [["Sc", "1a", 0, 0, 0], ["Sc", "2g", 0, 0, 0.1923], ["Sc", "2g", 0, 0, 0.3856], ["Au", "2h", 0.5, 0.5, 0.0962], ["Au", "2h", 0.5, 0.5, 0.2867], ["Sn", "1d", 0.5, 0.5, 0.5]], "relaxed_in": "r²SCAN", "starting_structure": "a calculated one from the Alexandria database"}, "ground_state": {"method": "r²SCAN", "program": "our DFT code", "energy_above_hull_meV_per_atom": 51, "magnetic_order": "ferromagnetic", "kind_of_order_is_decided_in_this_method": false}, "notes_on_the_results": {"notes": ["The remaining notes are on the crystal's structure and ground state.", "The magnetic order is undecided, since the lowest states are too close to rank with confidence. DFT often gives a metal weak moments that the real one lacks, so this one's may not be real."]}, "run_times": {"this_property": ["Our DFT code, r²SCAN single point with Bader charges (10 atoms, 484 k-points, spin-polarised): 33 s on 16 vCPUs (AMD EPYC)."]}}